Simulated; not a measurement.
{"material": "ScIn3", "space_group": "Pm-3m (221)", "method": "Plane-wave PAW DFT in our DFT code, on a perfect, fully ordered crystal, which may really be disordered, or stable only at another pressure or temperature. The main method, r²SCAN, relaxed it at 0 K within its space group, and searched its primitive cell for a lower electronic or magnetic state. Its Fermi surface is in r²SCAN, PBEsol, LAK (the meta-GGA of Lebeda, Aschebrock and Kümmel), HSE06 and r²SCAN with spin–orbit coupling, all from that structure and any moments, with no further search. Spin–orbit coupling is left out unless it's named. The interpolated bands were cut into sheets at a row of energies, for a thermal mean at 295 K, and Chambers's formula was summed over the electrons' semiclassical orbits on them, without magnetic breakdown. Except in any section on phonons, the scattering isn't calculated. Every state is assumed to have either the same mean free path λ or the same relaxation time, whose size then cancels from the weak-field Hall coefficient. In HSE06 and r²SCAN with spin–orbit coupling the sheets are the program's coarser ones, since the run with the usual ones failed. The Hall tensors for assumed scattering in HSE06 and r²SCAN with spin–orbit coupling, at 295 K, and any bands' parts of them, come instead from further runs, in which our own code summed the weak-field limit of Chambers's formula over the sheets' triangles, with no orbits. Those sheets were cut at the usual accuracy, though in HSE06 and r²SCAN with spin–orbit coupling without the program's optional refinement.", "definitions": "The Hall tensor R is that of E = (R B) × J, and is negative for electrons. Its mean is a third of its trace. The Hall density is 1/|eR|, from that mean, and counts the carriers only for a single round pocket. ρλ is the resistivity times an equal path, and its mean is that of the mean conductivity. The Hall mobility is the size of the mean R over the mean resistivity, so in an anisotropic metal it mixes directions. It's left out where the anisotropy is extreme, or puts it above the mobility for every choice of axes. The ballistic conductance is per area of the named plane. x lies along a, y in the plane of a and b, and z at right angles to both.", "tests": "Our tests, as shares of a Hall tensor's largest component (or of 0.5e-10 m³/C, if that is more), for assumed scattering: in the main method, finer meshes and sheets moved about 4,000 metals' tensors at 0 K by a median 0.3%, about one in 100 by over 10%, and the worst by 56%. Our own sum over the triangles stands in for the orbits where the usual sheets failed, where ρλ differs over tenfold between directions, or where the tensors at 0 and 295 K lie very far apart. In PBEsol, VASP with BoltzTraP2 repeated 131 cells of up to 8 atoms within a median 2.5% for equal paths and 5% for equal times, though a tenth were over about 20% off, and the worst 73%. The finer settings moved the mean transverse magnetoresistance at 100 T nm by a median 0.3% of itself and up to 20%, where it's over 0.001%. HSE06's k-mesh is twice as coarse as the others', and neither it nor the phonons' meshes were tested.", "lab_check": "Our Hall coefficients missed their lab check, which was fixed beforehand for equal paths. In 15 nonmagnetic compounds at room temperature, two of them silicides and none an aluminide, the main method's differed from the measured ones by a median 59%, with one sign wrong, and 5 of 14 elements' signs were wrong too. For equal times the compounds' differed by 57%, with no sign wrong. With the phonons' own scattering they differed by 39%, with no sign wrong, in the 14 that gave a value. Most of the measurements are of films or were read off figures, and three doubtful ones were left out. Other studies of three of our worst misses, which we looked for only afterwards, differ from those used by up to tenfold and lie nearer to ours, so these figures may overstate our errors up to twofold.", "series": ["Crystals in Pm-3m with 3 In and 1 X in the primitive cell: Hall coefficients", "Crystals in Pm-3m with 1 Sc and 3 X in the primitive cell: Hall coefficients"], "with_the_phonons'_scattering": {"method": "The linearised Boltzmann equation was solved at 295 K, at each functional's own 0 K lattice and without spin–orbit coupling, with harmonic phonons and their couplings from density-functional perturbation theory. It leaves out thermal expansion, anharmonicity, defects and all other scattering. The mean free path is ρλ over the resistivity, averaged over three axes.", "by_method": {"r²SCAN": {"Hall_coefficient_1e-10_m3_C": -3.79, "resistivity_uohm_cm": 15.0, "mean_free_path_nm": 7.39, "Hall_mobility_cm2_V_s": 25.0, "cell_lengths_A": [4.491, 4.491, 4.491]}, "PBEsol": {"Hall_coefficient_1e-10_m3_C": -3.53, "resistivity_uohm_cm": 14.3, "mean_free_path_nm": 7.55, "Hall_mobility_cm2_V_s": 25.0, "cell_lengths_A": [4.451, 4.451, 4.451]}, "RPBE": {"Hall_coefficient_1e-10_m3_C": -3.47, "resistivity_uohm_cm": 17.5, "mean_free_path_nm": 6.39, "Hall_mobility_cm2_V_s": 20.0, "cell_lengths_A": [4.595, 4.595, 4.595]}}, "the_resistivity's_lab_check": "This method missed its lab check. At room temperature the main method differed from the measured phonon-limited resistivities of 10 compounds by a factor of 1.6 on average (7 too low). Studies of one compound can differ by 70%. It differed from 16 less certain values, most of which include defects' resistance, by a factor of 1.9 on average (15 too low)."}, "Hall_coefficient_at_295_K_for_assumed_scattering_1e-10_m3_C": {"r²SCAN": {"equal_mean_free_paths": -1.64, "equal_relaxation_times": -4.0}, "PBEsol": {"equal_mean_free_paths": -1.02, "equal_relaxation_times": -3.73}, "LAK": {"equal_mean_free_paths": -2.67, "equal_relaxation_times": -4.45}, "HSE06": {"equal_mean_free_paths": -1.72, "equal_relaxation_times": -3.93}, "r²SCAN with spin–orbit coupling": {"equal_mean_free_paths": -1.53, "equal_relaxation_times": -4.06}}, "its_mean_for_equal_paths": {"sign": "All 5 methods with a value have it negative, though they share that assumption.", "range_across_methods_1e-10_m3_C": 1.65, "as_percent_of_their_mean_size": 96.0}, "from_that_mean": {"r²SCAN": {"sign": "as of electrons", "Hall_density_1e22_per_cm3": 3.81, "Hall_density_per_atom": 0.863, "Hall_mobility_for_each_nm_of_path_cm2_V_s": 1.47}, "PBEsol": {"sign": "as of electrons", "Hall_density_1e22_per_cm3": 6.11, "Hall_density_per_atom": 1.39, "Hall_mobility_for_each_nm_of_path_cm2_V_s": 0.941}, "LAK": {"sign": "as of electrons", "Hall_density_1e22_per_cm3": 2.34, "Hall_density_per_atom": 0.529, "Hall_mobility_for_each_nm_of_path_cm2_V_s": 2.23}, "HSE06": {"sign": "as of electrons", "Hall_density_1e22_per_cm3": 3.63, "Hall_density_per_atom": 0.821, "Hall_mobility_for_each_nm_of_path_cm2_V_s": 1.57}, "r²SCAN with spin–orbit coupling": {"sign": "as of electrons", "Hall_density_1e22_per_cm3": 4.08, "Hall_density_per_atom": 0.925, "Hall_mobility_for_each_nm_of_path_cm2_V_s": 1.36}}, "by_band_in_r²SCAN_for_equal_paths": {"about": "The bands near the Fermi level, upwards in energy, but for those with next to no part. Two that a screw axis sticks together on a face of the zone count as one.", "bands": [{"percent_of_the_conductivity": 77.0, "part_of_the_mean_Hall_coefficient_1e-10_m3_C": -0.717}, {"percent_of_the_conductivity": 23.0, "part_of_the_mean_Hall_coefficient_1e-10_m3_C": -0.921}]}, "magnetoresistance": {"about": "The rise of the resistivity in a field, in % and to no finer than 0.001, for equal paths. It depends only on the field times the path. A mean is over fields and currents along x, y and z. These values have no lab check.", "transverse_mean": {"r²SCAN": {"100 T nm": 1.6, "1000 T nm": 37.0}, "PBEsol": {"100 T nm": 1.7, "1000 T nm": 38.0}, "LAK": {"100 T nm": 1.7, "1000 T nm": 38.0}, "HSE06": {"100 T nm": 1.5, "1000 T nm": 36.0}, "r²SCAN with spin–orbit coupling": {"100 T nm": 1.5, "1000 T nm": 37.0}}, "longitudinal_mean": {"r²SCAN": {"100 T nm": 1.2, "1000 T nm": 22.0}, "PBEsol": {"100 T nm": 1.3, "1000 T nm": 22.0}, "LAK": {"100 T nm": 1.2, "1000 T nm": 18.0}, "HSE06": {"100 T nm": 1.2, "1000 T nm": 21.0}, "r²SCAN with spin–orbit coupling": {"100 T nm": 1.1, "1000 T nm": 21.0}}}, "Fermi_surface": {"r²SCAN": {"rho_lambda_1e-16_ohm_m2": 11.1, "mean_speed_1e5_m_s": 8.79, "ballistic_conductance_1e15_S_m2": {"(001)": 0.679, "(110)": 0.674, "(111)": 0.662}}, "PBEsol": {"rho_lambda_1e-16_ohm_m2": 10.8, "mean_speed_1e5_m_s": 8.33, "ballistic_conductance_1e15_S_m2": {"(001)": 0.693, "(110)": 0.69, "(111)": 0.678}}, "LAK": {"rho_lambda_1e-16_ohm_m2": 12.0, "mean_speed_1e5_m_s": 8.86, "ballistic_conductance_1e15_S_m2": {"(001)": 0.631, "(110)": 0.625, "(111)": 0.613}}, "HSE06": {"rho_lambda_1e-16_ohm_m2": 11.0, "mean_speed_1e5_m_s": 9.68, "ballistic_conductance_1e15_S_m2": {"(001)": 0.689, "(110)": 0.683, "(111)": 0.671}}, "r²SCAN with spin–orbit coupling": {"rho_lambda_1e-16_ohm_m2": 11.3, "mean_speed_1e5_m_s": 8.63, "ballistic_conductance_1e15_S_m2": {"(001)": 0.67, "(110)": 0.666, "(111)": 0.654}}}, "at_0_K": {"Hall_coefficient_1e-10_m3_C": {"r²SCAN": {"equal_mean_free_paths": -1.6, "equal_relaxation_times": -3.99}}, "largest_change_of_a_component_with_finer_meshes_and_sheets_in_r²SCAN": {"equal_mean_free_paths": {"1e-10_m3_C": 0.006, "percent_of_the_largest_component": 0.3}, "equal_relaxation_times": {"1e-10_m3_C": 0.002, "percent_of_the_largest_component": 0.0}}}, "copper_calculated_likewise": {"Hall_coefficient_at_295_K_1e-10_m3_C": {"with_the_phonons'_scattering": {"r²SCAN": -0.399, "PBEsol": -0.389, "RPBE": -0.477}, "equal_mean_free_paths": {"r²SCAN": -0.357, "PBEsol": -0.358, "LAK": -0.35, "HSE06": -0.375}, "equal_relaxation_times": {"r²SCAN": -0.452, "PBEsol": -0.453, "LAK": -0.444, "HSE06": -0.472}}, "transverse_magnetoresistance_at_100_T_nm_percent": {"r²SCAN": 0.027, "PBEsol": 0.027, "LAK": 0.027, "HSE06": 0.028}}, "structure_in_r²SCAN": {"conventional_cell": {"lengths_A": [4.4915, 4.4915, 4.4915], "angles_deg": [90.0, 90.0, 90.0]}, "primitive_vectors_A": [[4.4915, 0.0, 0.0], [0.0, 4.4915, 0.0], [0.0, 0.0, 4.4915]], "fractional_sites": [["Sc", 0.0, 0.0, 0.0], ["In", 0.0, 0.5, 0.5], ["In", 0.5, 0.0, 0.5], ["In", 0.5, 0.5, 0.0]]}, "run_times": ["r²SCAN relaxation of the crystal, with a search for lower electronic states, in our DFT code (4 atoms): 17 s on 32 vCPUs (AMD EPYC).", "r²SCAN Fermi sheets at 295 K, with their orbits in a magnetic field, in our DFT code (4 atoms): 467 s on 16 vCPUs (Intel Xeon).", "r²SCAN Fermi sheets at 0 K, with their orbits in a magnetic field, in our DFT code, 2 runs (4 atoms): 9 to 13 s each on 16 vCPUs (AMD EPYC, AMD EPYC 9R45).", "PBEsol Fermi sheets at 295 K, with their orbits in a magnetic field, in our DFT code (4 atoms): 162 s on 16 vCPUs (AMD EPYC).", "LAK Fermi sheets at 295 K, with their orbits in a magnetic field, in our DFT code (4 atoms): 295 s on 16 vCPUs (Intel Xeon).", "HSE06 Fermi sheets at 295 K, with their orbits in a magnetic field, in our DFT code, in which at least one calculation stopped for want of memory: 30 s on 16 vCPUs (AMD EPYC 9755).", "HSE06 Fermi sheets at 295 K, with their orbits in a magnetic field, in our DFT code (4 atoms): 31 s on 16 vCPUs (Intel Xeon).", "r²SCAN with spin–orbit coupling Fermi sheets at 295 K, with their orbits in a magnetic field, in our DFT code, in which at least one calculation stopped for want of memory: 55 s on 16 vCPUs (Intel Xeon).", "r²SCAN with spin–orbit coupling Fermi sheets at 295 K, with their orbits in a magnetic field, in our DFT code (4 atoms): 25 s on 16 vCPUs (Intel Xeon).", "r²SCAN phonons and their Hall coefficient, in our DFT code (4 atoms): 126 s on 32 vCPUs (AMD EPYC).", "PBEsol relaxation of the crystal, with a search for lower electronic states, in our DFT code (4 atoms): 12 s on 32 vCPUs (AMD EPYC).", "PBEsol phonons and their Hall coefficient, in our DFT code (4 atoms): 147 s on 32 vCPUs (Intel Xeon).", "RPBE relaxation of the crystal, with a search for lower electronic states, in our DFT code (4 atoms): 14 s on 32 vCPUs (AMD EPYC).", "RPBE phonons and their Hall coefficient, in our DFT code (4 atoms): 300 s on 32 vCPUs (Intel Xeon).", "HSE06 Fermi sheets at 295 K, for the sum over their triangles, in our DFT code (4 atoms): 15 s on 16 vCPUs (AMD EPYC).", "r²SCAN with spin–orbit coupling Fermi sheets at 295 K, for the sum over their triangles, in our DFT code (4 atoms): 32 s on 16 vCPUs (Intel Xeon)."]}